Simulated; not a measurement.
{"formula": "Cu2O3", "space_group": "Cmmm", "property": "surface energy and work function", "of": {"face": "(0 1 0)", "terminations": ["O (out of 3 O), with half a plane of Cu at 1.23 Å and 3 O at 2.46 Å beneath it as cut", "half a plane of Cu, with 2 O (out of 3 O) at 1.24 Å and 2 Cu at 2.36 Å beneath it as cut"]}, "method": {"name": "r²SCAN on a slab", "program": "dft"}, "notes": ["The cut isn't flat, but goes round some atoms.", "The slab's two sides differ, so its energy and stress are their means, and any pair of numbers is in the order of the terminations.", "The slab is bare and stoichiometric. A learned potential (PET-OMat) chose its cut and starting positions, from which r²SCAN relaxed it, with its middle held.", "The remaining notes are on the crystal's structure and ground state.", "Without a U, r²SCAN can turn an insulating oxide or halide with moments into a metal.", "r²SCAN can give a metal moments that are too large, or that the real one lacks, and can choose the wrong order."], "caution": "Some of these results are doubtful; see the notes after them.", "structure": {"cell": {"a": 7.301, "b": 9.438, "c": 2.867}, "sites": [["Cu", "2a", 0, 0, 0], ["Cu", "2b", 0.5, 0, 0], ["Cu", "4f", 0.25, 0.25, 0.5], ["O", "4j", 0, 0.1301, 0.5], ["O", "8p", 0.1804, 0.3686, 0]], "relaxed_in": "r²SCAN", "starting_structure": "a calculated one from the Alexandria database", "slab": {"atoms": 60, "thickness_A": 14.2, "surface_cell": {"a": 2.87, "b": 14.6, "gamma": 90.0}}}, "values": {"mean_surface_energy_J_per_m2": null, "work_function_eV": null}, "ground_state": {"method": "r²SCAN", "program": "dft", "energy_above_hull_meV_per_atom": 79, "magnetic_order": "ferromagnetic", "kind_of_order_is_decided_in_this_method": false}, "notes_on_the_results": {"notes": ["Those differ slightly, which adds to the error of any difference between the runs, and can by itself fail a check.", "The slab, or the cell that it's set against, may not have kept the crystal's state of spins and orbitals. So its figures are unreliable, and none is given as a value.", "The cut breaks 19.1 Cu–O (1.81 to 2.15 Å) bonds per nm², besides 9.6 Cu–O (2.64 Å) contacts, for the two new faces together.", "The remaining notes are on the crystal's structure and ground state.", "Another structure of this formula, one from the Materials Project in space group Fdd2, lies 6 meV per atom below the crystal.", "The magnetic order is undecided, since the lowest states are too close to rank with confidence."], "on_the_method": {"known_error": "None applies, since it gives no value."}}, "run_times": {"this_property": ["The learned potential PET-OMat, first guess at the structure, which DFT may not use (10 atoms): 11 s on 4 vCPUs (AMD EPYC).", "The learned potential PET-OMat, screening and relaxations of candidate slabs, 3 runs (at most 96 atoms): from 76 s (1 face) to 5.5 min (13 faces) on 16 vCPUs (AMD EPYC), summing to 9.7 min.", "r²SCAN relaxation in a fixed cell, with its SCF unconverged (40 atoms, 52 k-points, spin-polarised, cell with vacuum): 36 min on 16 vCPUs (Intel Xeon).", "r²SCAN relaxation in a fixed cell (40 atoms, 52 k-points, spin-polarised, cell with vacuum, 7 steps): 46 min on 32 vCPUs (AMD EPYC).", "r²SCAN single point, 6 runs (spin-polarised): from 21 s (10 atoms, 2,185 k-points) to 4.4 min (40 atoms, 95 k-points, cell with vacuum) on 16 vCPUs, summing to 13 min.", "r²SCAN relaxation in a fixed cell, 2 runs (spin-polarised, cell with vacuum): 2.9 min (60 atoms, 39 k-points, 7 steps) and 3.0 min (20 atoms, 91 k-points, 10 steps) on 16 vCPUs.", "Together these used 42 vCPU-hours.", "These runs were for 3 cuts of its faces together."]}}